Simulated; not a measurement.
{"formula": "Hf2CrAl3", "space_group": "P6_3/mmc", "property": "relaxed structure and formation energy", "method": {"name": "r²SCAN", "program": "dft", "known_error": "On magnetic metals in our tests, it missed measured formation enthalpies by 0.08 eV per atom and volumes by 2% on average. Its competing phases and elements may have used any of our builds. Put on one zero, their energies agreed within 0.13 meV per atom in nine of ten, but about one magnetic run in fifty ended in another state."}, "notes": ["A learned potential took the relaxation's first steps, and DFT finished it. No distortion of lower symmetry was looked for, except any that an order of spins or orbitals brings, so the crystal may be unstable against one.", "The values with spin–orbit coupling rest on a further run, with no atom moved and the spins started along c. All the others leave it out.", "The hull is built from a list of measured and predicted phases of these elements, in the same method. Most of those were relaxed by a learned potential and then loosely by DFT, which in a few left the potential's cell as it was.", "In our tests the cohesive energies of 22 transition metals missed by 0.4 eV per atom on average, and a compound carries its elements' errors in proportion.", "The states at the Fermi level are averaged over about 0.1 eV.", "The formation energy is relative to hcp Hf, antiferromagnetic bcc Cr and fcc Al.", "Our list of phases has no other structure of this formula, so none was compared.", "r²SCAN puts the magnetic metals Cr, Fe and Co too low in energy beside many of their compounds, so one that has been made can seem unstable, most of all where that element is among its competing phases. In our tests, the formation energies of CoSb, Co₂P, Zr₂Co, HfCo₂, FeGe, FeSi and Cr₃Si lay about 0.1 to 0.2 eV per atom above measured ones, but those of Pt's alloys with Cr or Fe (CrPt₃, FePt, FePt₃ and Fe₃Pt) lay about as far below.", "r²SCAN can give a metal moments that are too large, or that the real one lacks, and can choose the wrong order."], "structure": {"cell": {"a": 5.285, "c": 8.513}, "sites": [["Hf", "4f", "1/3", "2/3", 0.0553], ["Cr", "2a", 0, 0, 0], ["Al", "6h", 0.8305, 0.661, 0.25]], "relaxed_in": "r²SCAN", "before_relaxation": {"source": "a calculated one from the Alexandria database", "space_group": "P6_3/mmc", "cell": {"a": 5.272, "c": 8.501}, "sites": [["Hf", "4f", "1/3", "2/3", 0.0527], ["Cr", "2a", 0, 0, 0], ["Al", "6h", 0.8325, 0.665, 0.25]]}}, "values": {"formation_energy_eV_per_atom": -0.418, "energy_above_hull_meV_per_atom": 0, "cohesive_energy_eV_per_atom": 4.92, "band_gap_eV": 0.0, "states_at_fermi_level_per_eV_per_atom": 0.44, "unenhanced_sommerfeld_coefficient_mJ_per_K2_per_mol_of_atoms": 1.04, "density_g_per_cm3": 7.9, "volume_Å3_per_atom": 17.16, "magnetic_order": "ferromagnetic", "kind_of_order_is_decided_in_this_method": true, "net_moment_μB_per_formula_unit": 2.33, "formation_energy_with_spin_orbit_eV_per_atom": -0.419, "band_gap_with_spin_orbit_eV": 0.0, "states_at_fermi_level_with_spin_orbit_per_eV_per_atom": 0.43, "dimensions_of_bonding": 3, "is_polar": false, "nearest_neighbours_Å": {"Al–Al": 2.6, "Cr–Al": 2.63, "Hf–Al": 3.0}, "neighbours": {"Hf": "9 Al (3 at 3.00 and 6 at 3.12 Å), 3 Cr at 3.09 Å and 4 Hf (3 at 3.19 and 1 at 3.31 Å)", "Cr": "6 Al at 2.63 Å and 6 Hf at 3.09 Å [icosahedron]", "Al": "4 Al (2 at 2.60 and 2 at 2.69 Å), 2 Cr at 2.63 Å and 6 Hf (2 at 3.00 and 4 at 3.12 Å) [icosahedron]"}, "lowest_mixture_of_other_formulas": [{"formula": "Hf6Al7", "space_group": "R-3m", "share_of_atoms": 0.433, "formation_energy_eV_per_atom": -0.489, "structure_is_from": "Alexandria"}, {"formula": "HfAl2", "space_group": "P6_3/mmc", "share_of_atoms": 0.4, "formation_energy_eV_per_atom": -0.512, "structure_is_from": "the Materials Project"}, {"formula": "Cr", "share_of_atoms": 0.167}], "energy_above_that_mixture_meV_per_atom": -2}, "run_times": {"relaxation_and_ground_state": ["The learned potential PET-OMat, first guess at the structure, which DFT may not use (12 atoms): 12 s on 4 vCPUs (AMD EPYC).", "r²SCAN single point, 2 runs (12 atoms, spin-polarised): 19 s (75 k-points) and 42 s (320 k-points, light settings) on 4 vCPUs (AMD EPYC).", "r²SCAN relaxation, 5 runs (spin-polarised, 5 steps): from 9 s (12 atoms, 245 k-points) to 61 s (48 atoms, 48 k-points) on 16 vCPUs (AMD EPYC), summing to 2.5 min.", "r²SCAN single point, 2 runs (12 atoms, spin-polarised, light settings): 20 s (320 k-points) and 23 s (384 k-points) on 4 vCPUs (AMD EPYC).", "r²SCAN single point, 12 runs (spin-polarised): from 9 s (12 atoms, 320 k-points, light settings) to 2.7 min (48 atoms, 216 k-points) on 16 vCPUs (AMD EPYC), summing to 6.9 min.", "r²SCAN single point with band energies (12 atoms, 864 k-points, bands at 112 k-points, spin-polarised): 22 s on 16 vCPUs (AMD EPYC).", "r²SCAN single point with density of states (12 atoms, 144 k-points, 1,152-point k-mesh for the density of states, spin-polarised): 17 s on 16 vCPUs (AMD EPYC).", "r²SCAN+SOC single point with density of states (12 atoms, 144 k-points, 1,152-point k-mesh for the density of states): 32 s on 16 vCPUs (AMD EPYC).", "Together these used 2.9 vCPU-hours."]}}